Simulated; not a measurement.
{"formula": "C17H8Br2F4O2", "space_group": "P-1", "property": "effective masses", "method": {"name": "r²SCAN+rVV10 without spin–orbit coupling or phonons, as the bare bands' conductivity masses, averaged over each edge's carriers at 300 K", "program": "The DFT code and BoltzTraP2 26.3.1"}, "notes": ["A carrier's mass is the harmonic mean over directions.", "The distance to the next band is the least at one k-point, among the states within 0.1 eV of the edge.", "A density-of-states mass gives the effective density of states at 300 K, and can lie under the conductivity mass where a band isn't parabolic.", "Values are capped at 50 mₑ. A heavier mass is only rough, and the interpolation's noise can make it far too light.", "Coordinates of k are in the reciprocal axes of the conventional cell."], "caution": "The crystal's structure or ground state is in some doubt; see the notes after the results.", "values": {"electron_mass_mₑ": 4.2, "electron_masses_by_direction_mₑ": {"along a": 1.7, "at 4° from the normal to the ac plane": 8.1, "normal to the ab plane": "over 50"}, "electron_density_of_states_mass_mₑ": 3.9, "effective_density_of_conduction_states_at_300_K_per_cm3": 2e+20, "conduction_bottom_at": "zone-boundary point k = (0, 0, 0.5)", "distance_to_the_next_conduction_band_eV": 0.02, "hole_mass_mₑ": 7.7, "hole_masses_by_direction_mₑ": {"along a": 2.6, "at 9° from the normal to the ab plane": "over 50", "at 10° from b": "over 50"}, "hole_density_of_states_mass_mₑ": 6.0, "effective_density_of_valence_states_at_300_K_per_cm3": 3.7e+20, "valence_top_at": "zone-boundary point k = (0, 0, 0.5)", "distance_to_the_next_valence_band_eV": 0.13}, "structure": {"cell": {"a": 3.803, "b": 13.096, "c": 15.131, "alpha": 93.27, "beta": 97.17, "gamma": 93.41}, "sites": [["C", "2i", 0.011, 0.2411, 0.4176], ["C", "2i", 0.0193, 0.7317, 0.6705], ["C", "2i", 0.0873, 0.72, 0.4234], ["C", "2i", 0.0619, 0.1817, 0.601], ["C", "2i", 0.0677, 0.1568, 0.6955], ["C", "2i", 0.103, 0.6929, 0.517], ["C", "2i", 0.1654, 0.1446, 0.444], ["C", "2i", 0.1559, 0.6391, 0.693], ["C", "2i", 0.182, 0.1207, 0.538], ["C", "2i", 0.2373, 0.6002, 0.5402], ["C", "2i", 0.2618, 0.5726, 0.6277], ["C", "2i", 0.3405, 0.9298, 0.0499], ["C", "2i", 0.3515, 0.4362, 0.0569], ["C", "2i", 0.3776, 0.9039, 0.9615], ["C", "2i", 0.4267, 0.5394, 0.0836], ["C", "2i", 0.4223, 0.3973, 0.9742], ["C", "2i", 0.4612, 0.0262, 0.0891], ["H", "2i", 0.0665, 0.2172, 0.279], ["H", "2i", 0.2004, 0.844, 0.2855], ["H", "2i", 0.1724, 0.0825, 0.7066], ["H", "2i", 0.1771, 0.6183, 0.7617], ["H", "2i", 0.224, 0.2163, 0.74], ["H", "2i", 0.299, 0.0495, 0.5548], ["H", "2i", 0.3187, 0.5512, 0.4876], ["H", "2i", 0.3652, 0.5, 0.6453], ["O", "2i", 0.1983, 0.6637, 0.367], ["O", "2i", 0.2804, 0.0852, 0.3902], ["Br", "2i", 0.323, 0.5926, 0.194], ["Br", "2i", 0.3964, 0.0611, 0.2073], ["F", "2i", 0.182, 0.8616, 0.0965], ["F", "2i", 0.2052, 0.3729, 0.1101], ["F", "2i", 0.2517, 0.8118, 0.9256], ["F", "2i", 0.3371, 0.2989, 0.9505]], "relaxed_in": "r²SCAN+rVV10", "starting_structure": "a measured one from the Crystallography Open Database"}, "ground_state": {"method": "r²SCAN+rVV10", "program": "dft", "energy_above_hull_meV_per_atom": 319, "magnetic_order": "none"}, "notes_on_the_results": {"notes": ["Electrons, whose edge lies at the zone-boundary point k = (0, 0, 0.5): 1.68 mₑ along a, 8.08 at 4° from the normal to the ac plane and 5200 normal to the ab plane, with a harmonic mean of 4.18. Their density-of-states mass, with all bands and valleys, is 3.95 mₑ. At the edge's own wavevector, the next band lies 0.10 eV higher. Among the states within 0.1 eV of the edge, that vertical distance falls to about 0.02 eV.", "Holes, whose edge lies at the zone-boundary point k = (0, 0, 0.5): 2.56 mₑ along a, 3400 at 9° from the normal to the ab plane and 20000 at 10° from b, with a harmonic mean of 7.67. Their density-of-states mass, with all bands and valleys, is 6.01 mₑ. At the edge's own wavevector, the next band lies 0.22 eV lower. Among the states within 0.1 eV of the edge, that vertical distance falls to about 0.13 eV.", "The remaining notes are on the crystal's structure and ground state.", "In our tests on crystals of molecules, so narrow a gap in r²SCAN+rVV10 was typically 25 to 40% narrower than HSE06's, which may itself be too narrow."], "on_the_method": {"known_error": "We have no test on crystals of molecules or on bands as narrow as its electrons' and holes', whose masses depend strongly on the functional, and whose real carriers often hop as small polarons."}}, "run_times": {"this_property": ["r²SCAN+rVV10 single point with band energies, 5 runs (66 atoms, 16 k-points): from 21 s (bands at 1 k-point) to 2.1 min (bands at 320 k-points) on 16 vCPUs, summing to 6.0 min.", "BoltzTraP2, band interpolation and Boltzmann transport (66 atoms, 7 bands, 234 irreducible k-points): 4 s on 4 vCPUs (Intel Xeon).", "Together these used 96 vCPU-minutes."]}}